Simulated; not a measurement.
{"material": "PtGe on AlN(000-1)", "family": "contacts to nitride semiconductors", "design": {"semiconductor": "AlN", "face": "(000-1)", "contact": "PtGe"}, "name": "PtGe on AlN(000-1)", "semiconductor": "AlN", "semiconductor_face": "(000-1)", "contact": "PtGe", "contact_structure": "MnP type", "contact_space_group": "Pnma", "spin": "none, so any magnetic order is left out", "terminating_element": null, "segregated_element": null, "method": "Periodic cells of alternating semiconductor and contact, each with two interfaces and its own orientation of the contact, which takes the strain. The learned potential PET-MAD chose each cell's endings and arrangement. Our DFT code then relaxed all but the semiconductor's middle in r²SCAN (PAW, 480 eV). A barrier joins r²SCAN's Fermi level to the bulk's HSE06 band edges through the electrostatic potential in that middle, with spin–orbit coupling in the valence edge. It is the named face's, and the interface energy is the mean of that face's and the opposite one's. The interface energy is against the bulk semiconductor and the strained contact, whose strain energy is the learned potential's, at the chemical potentials given, which are in the middle of any range that is left free, and against the pure element for any added atoms. That with no reservoir has each cell at the potentials that favour it least, of those that the two crystals allow. A relaxation has settled once its forces are under 0.12 eV/Å and the next step promises under 0.03 eV, or once they are under 0.35 eV/Å and two steps have gained under 0.03 eV.", "check_against_measurements": {"summary": "This method failed its comparison with measurements on such contacts. Against published electron barriers of 13 contacts on GaN and AlN, it was 1.16 eV off (root mean square), though studies of n-type and p-type layers differ by more than that among themselves. Within one study, the difference between two contacts was 1.00 eV off, which is worse than the 0.42 eV of predicting none. AlGaN₂, BN, most compounds and interface energies are unchecked. That comparison came before the search was made to favour stoichiometric faces, and a rerun of most of its cases was still worse than predicting none. The calculated gaps of GaN and AlN are 3.15 and 5.61 eV, against a measured 3.43 (Liu et al., MRS Proceedings) and 6.02 (Physical Review B 82, 075208, 2010). So these values are this method's, and aren't known to be a real contact's.", "properties": {}}, "notes": ["on this polar face the barrier is rough, as the potential's slope in the semiconductor's middle is followed in a straight line to the face", "every interface is clean and at 0 K; the search lets the outer 3 to 4 Å of each crystal mix, which for a reactive metal can take up most or all of the contact, as that may be only 11 Å thick", "the search is short and can miss the lowest arrangement, and the barriers have no image lowering or band bending", "the k-mesh is shifted to leave out the zone's centre, so states at a band's very edge aren't sampled; a negative barrier means that the Fermi level lies in the band, and its size is rough", "VASP supplied the band edges' small steps from the k-mesh to the true extrema, and the spin–orbit shift", "in choosing the cells, any more or less N than a stoichiometric face has was priced at whichever end of the semiconductor's range of chemical potentials favours it least", "the search could add or remove outer atoms, so the element that meets the contact needn't be the one that usually ends this face"], "electron_barrier_eV": 2.56, "hole_barrier_eV": 3.05, "hse06_band_gap_eV": 5.61, "interface_energy_J_per_m2": 1.83, "interface_energy_with_no_reservoir_J_per_m2": 1.86, "values_are": "means over the cells", "cells_without_a_result": 0, "barrier_standard_error_eV": 0.35, "barrier_standard_error_is": "from these cells' scatter", "chemical_potentials_against_the_elements_eV": {"Al": -1.63, "N": -1.63, "Pt": -0.47, "Ge": -0.47}, "cells": [{"contact_face": "(010)", "contact_strains_percent": [1.4, -6.8], "area_angstrom2": 33.4, "formula": "Al36Ge14N36Pt14", "electron_barrier_eV": 2.91, "hole_barrier_eV": 2.69, "interface_energy_J_per_m2": 1.7, "rough_electron_barrier_at_the_opposite_face_eV": 2.73, "k_mesh": [6, 4, 1], "largest_force_eV_per_angstrom": 0.017, "relaxation_settled": true, "thickest_mixed_layer_angstrom": 0.0, "contact_atoms": 28, "contact_atoms_over_3.6_angstrom_from_the_semiconductors": 20, "structure_from_the_learned_potential": {"lattice_angstrom": [[4.659, 2.69, 0.0], [-3.106, 5.38, 0.0], [2.828, -1.963, 36.685]], "species": ["Ge", "Ge", "Pt", "Pt", "Pt", "Pt", "Ge", "Ge", "Al", "Al", "Al", "Al", "N", "N", "N", "N", "Al", "Al", "Al", "Al", "N", "N", "N", "N", "Al", "Al", "Al", "Al", "N", "N", "N", "N", "Al", "Al", "Al", "Al", "N", "N", "N", "N", "Al", "Al", "Al", "Al", "N", "N", "N", "N", "Al", "Al", "Al", "Al", "N", "N", "N", "N", "Al", "Al", "Al", "Al", "N", "N", "N", "N", "Al", "Al", "Al", "Al", "N", "N", "N", "N", "Al", "Al", "Al", "Al", "N", "N", "N", "N", "Ge", "Ge", "Pt", "Pt", "Pt", "Pt", "Ge", "Ge", "Pt", "Pt", "Ge", "Ge", "Pt", "Ge", "Ge", "Pt", "Pt", "Pt", "Ge", "Ge"], "cartesian_positions_angstrom": [[0.975, 2.087, -14.632], [2.295, 5.176, -14.629], [0.25, 6.691, -14.63], [-1.844, 4.94, -14.626], [1.838, 3.511, -12.782], [-0.696, 2.522, -12.784], [4.267, 2.718, -12.652], [-0.168, 5.02, -12.649], [1.529, 2.732, -10.315], [3.131, 5.337, -10.315], [1.559, 8.052, -10.161], [-0.011, 5.392, -10.159], [1.587, 6.244, -9.684], [1.543, 0.941, -9.684], [-0.019, 3.587, -9.649], [3.098, 3.57, -9.648], [1.551, 0.919, -7.744], [1.571, 6.264, -7.744], [-0.006, 3.579, -7.737], [3.096, 3.585, -7.737], [-0.001, 5.386, -7.195], [-3.1, 5.375, -7.195], [3.108, 5.372, -7.161], [1.547, 2.695, -7.162], [3.107, 5.378, -5.255], [-0.001, 5.382, -5.27], [0.002, -0.003, -5.27], [1.553, 2.691, -5.256], [1.551, 6.275, -4.691], [1.551, 0.894, -4.691], [3.11, 3.583, -4.688], [-0.0, 3.591, -4.688], [1.553, 6.276, -2.781], [1.553, 0.897, -2.781], [3.106, 3.586, -2.781], [0.0, 3.586, -2.781], [3.106, 5.38, -2.193], [0.0, 5.38, -2.193], [0.0, 0.0, -2.193], [1.553, 2.69, -2.193], [3.106, 5.38, -0.294], [0.0, 5.38, -0.294], [0.0, 0.0, -0.294], [1.553, 2.69, -0.294], [1.553, 6.276, 0.294], [1.553, 0.897, 0.294], [3.106, 3.586, 0.294], [0.0, 3.586, 0.294], [1.553, 6.276, 2.193], [1.553, 0.897, 2.193], [3.106, 3.586, 2.193], [0.0, 3.586, 2.193], [3.106, 5.38, 2.781], [0.0, 5.38, 2.781], [0.0, 0.0, 2.781], [1.553, 2.69, 2.781], [3.104, 5.38, 4.676], [0.003, 5.383, 4.679], [0.004, -0.0, 4.679], [1.553, 2.687, 4.676], [1.555, 6.278, 5.284], [1.556, 0.897, 5.283], [3.106, 3.585, 5.269], [-0.001, 3.586, 5.269], [-0.0, 3.589, 7.156], [3.108, 3.584, 7.156], [-1.55, 6.276, 7.182], [1.554, 6.278, 7.182], [-1.543, 2.68, 7.77], [1.549, 2.703, 7.77], [0.006, 5.368, 7.776], [4.653, 2.7, 7.776], [3.076, 5.368, 9.648], [1.53, 2.666, 9.649], [0.012, 5.408, 9.68], [-3.073, 5.373, 9.68], [1.568, 0.915, 10.199], [1.578, 6.276, 10.198], [3.075, 3.578, 10.281], [-0.021, 3.561, 10.281], [3.004, 3.132, 12.139], [-0.446, 3.724, 12.14], [1.787, 6.904, 12.373], [-0.894, 6.167, 12.375], [3.234, 4.747, 13.99], [1.07, 3.115, 13.992], [0.727, 5.631, 14.206], [0.583, 0.499, 14.208], [1.654, 7.018, 16.231], [-0.857, 5.986, 16.235], [2.679, 3.148, 16.046], [-0.588, 3.428, 16.049], [3.118, 4.709, 18.05], [0.528, 0.526, 18.159], [0.727, 5.562, 18.158], [0.984, 3.025, 18.054], [1.68, 6.985, 20.108], [-0.87, 6.021, 20.112], [2.676, 3.137, 20.064], [-0.597, 3.425, 20.067]]}, "structure_relaxed_in_r2scan": {"lattice_angstrom": [[4.659, 2.69, 0.0], [-3.106, 5.38, 0.0], [3.129, -1.782, 36.35]], "species": ["Ge", "Ge", "Pt", "Pt", "Pt", "Pt", "Ge", "Ge", "Al", "Al", "Al", "Al", "N", "N", "N", "N", "Al", "Al", "Al", "Al", "N", "N", "N", "N", "Al", "Al", "Al", "Al", "N", "N", "N", "N", "Al", "Al", "Al", "Al", "N", "N", "N", "N", "Al", "Al", "Al", "Al", "N", "N", "N", "N", "Al", "Al", "Al", "Al", "N", "N", "N", "N", "Al", "Al", "Al", "Al", "N", "N", "N", "N", "Al", "Al", "Al", "Al", "N", "N", "N", "N", "Al", "Al", "Al", "Al", "N", "N", "N", "N", "Ge", "Ge", "Pt", "Pt", "Pt", "Pt", "Ge", "Ge", "Pt", "Pt", "Ge", "Ge", "Pt", "Ge", "Ge", "Pt", "Pt", "Pt", "Ge", "Ge"], "cartesian_positions_angstrom": [[0.722, 1.89, -14.607], [1.998, 5.06, -14.607], [0.011, 6.616, -14.552], [-2.029, 4.771, -14.552], [1.722, 3.308, -12.82], [-0.933, 2.526, -12.82], [4.13, 2.728, -12.64], [-0.231, 4.902, -12.64], [1.537, 2.729, -10.328], [3.132, 5.346, -10.328], [1.552, 8.059, -10.205], [-0.01, 5.384, -10.205], [1.578, 6.251, -9.684], [1.544, 0.931, -9.684], [-0.011, 3.584, -9.643], [3.099, 3.578, -9.643], [1.553, 0.916, -7.766], [1.57, 6.267, -7.766], [-0.002, 3.58, -7.754], [3.1, 3.588, -7.754], [0.001, 5.387, -7.186], [-3.099, 5.377, -7.186], [3.109, 5.376, -7.158], [1.552, 2.694, -7.158], [3.108, 5.38, -5.264], [0.001, 5.383, -5.276], [0.003, -0.001, -5.276], [1.554, 2.691, -5.264], [1.552, 6.277, -4.683], [1.553, 0.896, -4.683], [3.11, 3.585, -4.681], [0.0, 3.59, -4.681], [1.553, 6.276, -2.781], [1.553, 0.897, -2.781], [3.106, 3.586, -2.781], [0.0, 3.586, -2.781], [3.106, 5.38, -2.193], [0.0, 5.38, -2.193], [0.0, 0.0, -2.193], [1.553, 2.69, -2.193], [3.106, 5.38, -0.294], [0.0, 5.38, -0.294], [0.0, 0.0, -0.294], [1.553, 2.69, -0.294], [1.553, 6.276, 0.294], [1.553, 0.897, 0.294], [3.106, 3.586, 0.294], [0.0, 3.586, 0.294], [1.553, 6.276, 2.193], [1.553, 0.897, 2.193], [3.106, 3.586, 2.193], [0.0, 3.586, 2.193], [3.106, 5.38, 2.781], [0.0, 5.38, 2.781], [0.0, 0.0, 2.781], [1.553, 2.69, 2.781], [3.1, 5.378, 4.679], [-0.002, 5.381, 4.685], [0.001, -0.002, 4.685], [1.55, 2.685, 4.679], [1.552, 6.274, 5.278], [1.551, 0.896, 5.278], [3.101, 3.584, 5.26], [-0.005, 3.583, 5.26], [-0.005, 3.585, 7.154], [3.102, 3.582, 7.154], [-1.557, 6.273, 7.188], [1.549, 6.274, 7.188], [-1.544, 2.675, 7.757], [1.544, 2.704, 7.757], [-0.0, 5.362, 7.758], [4.643, 2.698, 7.758], [3.068, 5.362, 9.649], [1.52, 2.665, 9.649], [0.003, 5.4, 9.674], [-3.086, 5.371, 9.674], [1.56, 0.91, 10.154], [1.569, 6.274, 10.154], [3.063, 3.572, 10.269], [-0.033, 3.556, 10.269], [3.009, 3.124, 12.136], [-0.449, 3.732, 12.136], [1.789, 6.953, 12.326], [-0.848, 6.141, 12.326], [3.162, 4.804, 13.938], [1.084, 3.024, 13.938], [0.738, 5.599, 14.16], [0.56, 0.528, 14.16], [1.852, 6.938, 16.078], [-0.828, 6.202, 16.079], [2.855, 3.217, 15.949], [-0.444, 3.552, 15.949], [3.049, 4.843, 17.879], [0.474, 0.529, 17.973], [0.696, 5.523, 17.973], [1.062, 2.906, 17.879], [1.844, 6.943, 19.874], [-0.829, 6.192, 19.874], [2.839, 3.217, 19.825], [-0.452, 3.538, 19.825]]}}, {"contact_face": "(100)", "contact_strains_percent": [1.4, -3.4], "area_angstrom2": 66.8, "formula": "Al72Ge36N72Pt37", "electron_barrier_eV": 2.21, "hole_barrier_eV": 3.4, "interface_energy_J_per_m2": 1.95, "rough_electron_barrier_at_the_opposite_face_eV": 3.24, "k_mesh": [4, 4, 1], "largest_force_eV_per_angstrom": 0.04, "relaxation_settled": true, "thickest_mixed_layer_angstrom": 0.0, "contact_atoms": 73, "contact_atoms_over_3.6_angstrom_from_the_semiconductors": 55, "structure_from_the_learned_potential": {"lattice_angstrom": [[6.212, 0.0, 0.0], [0.0, 10.759, 0.0], [2.712, -5.271, 40.949]], "species": ["Pt", "Pt", "Pt", "Pt", "Pt", "Pt", "Ge", "Ge", "Ge", "Ge", "Ge", "Ge", "Pt", "Pt", "Pt", "Pt", "Pt", "Pt", "Pt", "Al", "Al", "Al", "Al", "Al", "Al", "Al", "Al", "N", "N", "N", "N", "N", "N", "N", "N", "Al", "Al", "Al", "Al", "Al", "Al", "Al", "Al", "N", "N", "N", "N", "N", "N", "N", "N", "Al", "Al", "Al", "Al", "Al", "Al", "Al", "Al", "N", "N", "N", "N", "N", "N", "N", "N", "Al", "Al", "Al", "Al", "Al", "Al", "Al", "Al", "N", "N", "N", "N", "N", "N", "N", "N", "Al", "Al", "Al", "Al", "Al", "Al", "Al", "Al", "N", "N", "N", "N", "N", "N", "N", "N", "Al", "Al", "Al", "Al", "Al", "Al", "Al", "Al", "N", "N", "N", "N", "N", "N", "N", "N", "Al", "Al", "Al", "Al", "Al", "Al", "Al", "Al", "N", "N", "N", "N", "N", "N", "N", "N", "Al", "Al", "Al", "Al", "Al", "Al", "Al", "Al", "N", "N", "N", "N", "N", "N", "N", "N", "Al", "Al", "Al", "Al", "Al", "Al", "Al", "Al", "N", "N", "N", "N", "N", "N", "N", "N", "Ge", "Ge", "Ge", "Ge", "Ge", "Pt", "Ge", "Pt", "Pt", "Pt", "Pt", "Pt", "Ge", "Ge", "Ge", "Ge", "Ge", "Ge", "Pt", "Pt", "Pt", "Pt", "Pt", "Pt", "Ge", "Ge", "Ge", "Ge", "Ge", "Ge", "Pt", "Pt", "Pt", "Pt", "Pt", "Pt", "Ge", "Ge", "Ge", "Ge", "Ge", "Ge", "Pt", "Pt", "Pt", "Pt", "Pt", "Pt", "Ge", "Ge", "Ge", "Ge", "Ge", "Ge"], "cartesian_positions_angstrom": [[4.168, 10.094, -15.663], [4.15, 2.988, -15.637], [4.169, 6.627, -15.584], [0.329, 1.209, -15.553], [0.335, 4.761, -15.476], [0.371, 8.324, -15.419], [1.772, 10.198, -14.533], [1.844, 2.959, -14.476], [1.791, 6.511, -14.401], [4.72, 8.376, -13.575], [5.357, 1.235, -13.328], [5.332, 4.684, -13.268], [3.544, 10.4, -12.825], [3.57, 6.359, -12.69], [3.8, 2.941, -12.688], [1.458, 1.499, -12.498], [0.395, 9.721, -12.497], [1.48, 4.498, -12.481], [0.266, 6.995, -12.367], [3.111, 0.001, -10.338], [1.499, 8.05, -10.318], [4.686, 8.001, -10.292], [1.566, 2.733, -10.298], [3.079, 5.384, -10.293], [4.613, 2.716, -10.288], [0.058, 5.407, -10.256], [0.033, 0.002, -10.224], [3.105, 8.928, -9.785], [4.673, 0.904, -9.726], [6.188, 3.593, -9.713], [4.669, 6.238, -9.662], [1.581, 0.906, -9.658], [6.182, 8.958, -9.641], [3.094, 3.612, -9.63], [1.578, 6.295, -9.606], [3.103, 8.955, -7.802], [4.66, 0.901, -7.782], [6.206, 3.587, -7.769], [4.658, 6.262, -7.74], [1.563, 0.904, -7.746], [3.101, 3.596, -7.732], [6.206, 8.962, -7.729], [1.561, 6.281, -7.715], [3.116, 10.746, -7.205], [4.646, 8.063, -7.185], [4.658, 2.685, -7.184], [6.211, 0.006, -7.189], [1.558, 8.082, -7.171], [0.002, 5.373, -7.168], [1.545, 2.694, -7.173], [3.11, 5.38, -7.146], [0.0, 5.376, -5.262], [1.557, 8.076, -5.264], [-0.001, 0.003, -5.273], [1.55, 2.69, -5.266], [3.108, 5.379, -5.251], [4.654, 8.069, -5.27], [3.111, 10.754, -5.282], [4.66, 2.686, -5.271], [4.661, 6.278, -4.68], [6.209, 8.967, -4.691], [4.658, 0.894, -4.688], [6.21, 3.583, -4.681], [1.552, 6.279, -4.683], [3.107, 8.968, -4.682], [1.556, 0.893, -4.692], [3.106, 3.582, -4.683], [4.659, 6.276, -2.781], [6.212, 8.966, -2.781], [4.659, 0.897, -2.781], [6.212, 3.586, -2.781], [1.553, 6.276, -2.781], [3.106, 8.966, -2.781], [1.553, 0.897, -2.781], [3.106, 3.586, -2.781], [0.0, 5.38, -2.193], [1.553, 8.069, -2.193], [0.0, 0.0, -2.193], [1.553, 2.69, -2.193], [3.106, 5.38, -2.193], [4.659, 8.069, -2.193], [3.106, 10.759, -2.193], [4.659, 2.69, -2.193], [0.0, 5.38, -0.294], [1.553, 8.069, -0.294], [0.0, 0.0, -0.294], [1.553, 2.69, -0.294], [3.106, 5.38, -0.294], [4.659, 8.069, -0.294], [3.106, 10.759, -0.294], [4.659, 2.69, -0.294], [4.659, 6.276, 0.294], [6.212, 8.966, 0.294], [4.659, 0.897, 0.294], [6.212, 3.586, 0.294], [1.553, 6.276, 0.294], [3.106, 8.966, 0.294], [1.553, 0.897, 0.294], [3.106, 3.586, 0.294], [4.659, 6.276, 2.193], [6.212, 8.966, 2.193], [4.659, 0.897, 2.193], [6.212, 3.586, 2.193], [1.553, 6.276, 2.193], [3.106, 8.966, 2.193], [1.553, 0.897, 2.193], [3.106, 3.586, 2.193], [0.0, 5.38, 2.781], [1.553, 8.069, 2.781], [0.0, 0.0, 2.781], [1.553, 2.69, 2.781], [3.106, 5.38, 2.781], [4.659, 8.069, 2.781], [3.106, 10.759, 2.781], [4.659, 2.69, 2.781], [-0.006, 5.377, 4.668], [1.549, 8.074, 4.674], [0.007, 0.001, 4.678], [1.557, 2.689, 4.675], [3.106, 5.377, 4.67], [4.66, 8.074, 4.674], [3.112, 10.762, 4.67], [4.657, 2.684, 4.674], [4.655, 6.279, 5.277], [6.208, 8.972, 5.289], [4.664, 0.891, 5.295], [6.208, 3.58, 5.274], [1.548, 6.273, 5.261], [3.105, 8.973, 5.272], [1.563, 0.896, 5.291], [3.109, 3.585, 5.286], [1.545, 6.267, 7.135], [6.199, 3.57, 7.153], [3.103, 8.976, 7.153], [4.641, 6.287, 7.162], [1.579, 0.901, 7.181], [3.108, 3.587, 7.178], [6.206, 8.982, 7.185], [4.678, 0.887, 7.188], [1.557, 8.058, 7.732], [6.199, 5.367, 7.755], [1.543, 2.698, 7.778], [4.636, 8.082, 7.776], [3.089, 5.388, 7.774], [4.657, 2.67, 7.801], [0.038, 0.026, 7.814], [3.127, 10.752, 7.843], [1.523, 8.058, 9.585], [6.18, 5.346, 9.61], [1.563, 2.732, 9.65], [4.632, 8.116, 9.662], [3.077, 5.365, 9.661], [4.623, 2.646, 9.689], [0.104, 0.026, 9.714], [3.16, 10.744, 9.743], [0.011, 8.973, 10.114], [3.104, 3.604, 10.206], [4.64, 6.289, 10.185], [1.5, 6.262, 10.244], [6.178, 3.56, 10.288], [3.023, 8.93, 10.354], [1.683, 0.991, 10.37], [4.741, 0.845, 10.388], [1.159, 6.495, 12.118], [4.826, 6.388, 12.076], [2.26, 1.655, 12.186], [5.754, 3.462, 12.177], [2.388, 8.862, 12.265], [5.991, 8.72, 12.257], [5.114, 0.255, 12.312], [3.418, 3.92, 12.461], [0.369, 1.721, 13.688], [3.025, 10.694, 13.693], [3.076, 6.716, 13.679], [0.862, 4.7, 13.765], [4.749, 8.575, 14.441], [4.368, 4.67, 14.706], [4.421, 1.461, 15.002], [1.388, 6.686, 15.487], [1.36, 10.275, 15.468], [1.45, 3.095, 15.57], [6.187, 4.916, 16.547], [6.226, 8.454, 16.465], [6.262, 1.264, 16.649], [3.812, 6.713, 16.484], [3.853, 10.157, 16.497], [3.737, 3.156, 16.646], [2.374, 4.998, 17.682], [2.39, 8.456, 17.635], [2.449, 1.221, 17.695], [5.456, 6.703, 18.38], [5.494, 10.236, 18.404], [5.534, 3.131, 18.445], [0.679, 4.95, 19.516], [0.683, 8.46, 19.472], [0.691, 1.295, 19.522], [3.072, 6.714, 19.536], [3.098, 10.25, 19.519], [3.114, 3.113, 19.501], [4.482, 4.914, 20.605], [4.498, 8.479, 20.619], [4.493, 1.294, 20.59], [1.38, 6.694, 21.396], [1.398, 10.281, 21.365], [1.388, 3.092, 21.333], [6.183, 4.876, 22.423], [6.193, 8.508, 22.417], [6.18, 1.308, 22.436], [3.78, 6.693, 22.478], [3.786, 10.294, 22.502], [3.777, 3.083, 22.432], [2.418, 4.863, 23.561], [2.403, 8.498, 23.565], [2.395, 1.315, 23.595], [5.511, 6.671, 24.295], [5.498, 10.297, 24.344], [5.428, 3.066, 24.306]]}, "structure_relaxed_in_r2scan": {"lattice_angstrom": [[6.212, 0.0, 0.0], [0.0, 10.759, 0.0], [2.62, -5.38, 40.949]], "species": ["Pt", "Pt", "Pt", "Pt", "Pt", "Pt", "Ge", "Ge", "Ge", "Ge", "Ge", "Ge", "Pt", "Pt", "Pt", "Pt", "Pt", "Pt", "Pt", "Al", "Al", "Al", "Al", "Al", "Al", "Al", "Al", "N", "N", "N", "N", "N", "N", "N", "N", "Al", "Al", "Al", "Al", "Al", "Al", "Al", "Al", "N", "N", "N", "N", "N", "N", "N", "N", "Al", "Al", "Al", "Al", "Al", "Al", "Al", "Al", "N", "N", "N", "N", "N", "N", "N", "N", "Al", "Al", "Al", "Al", "Al", "Al", "Al", "Al", "N", "N", "N", "N", "N", "N", "N", "N", "Al", "Al", "Al", "Al", "Al", "Al", "Al", "Al", "N", "N", "N", "N", "N", "N", "N", "N", "Al", "Al", "Al", "Al", "Al", "Al", "Al", "Al", "N", "N", "N", "N", "N", "N", "N", "N", "Al", "Al", "Al", "Al", "Al", "Al", "Al", "Al", "N", "N", "N", "N", "N", "N", "N", "N", "Al", "Al", "Al", "Al", "Al", "Al", "Al", "Al", "N", "N", "N", "N", "N", "N", "N", "N", "Al", "Al", "Al", "Al", "Al", "Al", "Al", "Al", "N", "N", "N", "N", "N", "N", "N", "N", "Ge", "Ge", "Ge", "Ge", "Ge", "Pt", "Ge", "Pt", "Pt", "Pt", "Pt", "Pt", "Ge", "Ge", "Ge", "Ge", "Ge", "Ge", "Pt", "Pt", "Pt", "Pt", "Pt", "Pt", "Ge", "Ge", "Ge", "Ge", "Ge", "Ge", "Pt", "Pt", "Pt", "Pt", "Pt", "Pt", "Ge", "Ge", "Ge", "Ge", "Ge", "Ge", "Pt", "Pt", "Pt", "Pt", "Pt", "Pt", "Ge", "Ge", "Ge", "Ge", "Ge", "Ge"], "cartesian_positions_angstrom": [[4.198, 10.221, -15.697], [4.21, 3.133, -15.733], [4.216, 6.754, -15.603], [0.424, 1.333, -15.599], [0.43, 4.897, -15.519], [0.451, 8.457, -15.396], [1.844, 10.32, -14.519], [1.925, 3.102, -14.508], [1.839, 6.645, -14.38], [4.716, 8.493, -13.675], [5.426, 1.381, -13.415], [5.375, 4.82, -13.376], [3.607, 10.502, -12.848], [3.618, 6.509, -12.694], [3.9, 3.066, -12.753], [1.549, 1.653, -12.517], [0.263, 9.938, -12.575], [1.532, 4.617, -12.455], [0.216, 7.097, -12.379], [3.117, 0.001, -10.359], [1.496, 8.03, -10.295], [4.685, 7.976, -10.306], [1.565, 2.736, -10.285], [3.074, 5.379, -10.305], [4.609, 2.73, -10.325], [0.07, 5.412, -10.276], [0.015, -0.004, -10.24], [3.103, 8.928, -9.777], [4.666, 0.921, -9.718], [6.189, 3.594, -9.706], [4.671, 6.214, -9.646], [1.573, 0.894, -9.66], [6.181, 8.952, -9.639], [3.094, 3.609, -9.619], [1.584, 6.29, -9.581], [3.104, 8.953, -7.822], [4.657, 0.904, -7.802], [6.203, 3.584, -7.786], [4.657, 6.251, -7.753], [1.56, 0.896, -7.768], [3.102, 3.592, -7.744], [6.203, 8.957, -7.747], [1.562, 6.274, -7.716], [3.115, 10.744, -7.199], [4.645, 8.057, -7.182], [4.658, 2.684, -7.172], [6.206, 0.002, -7.185], [1.557, 8.081, -7.166], [0.003, 5.367, -7.156], [1.543, 2.686, -7.172], [3.11, 5.374, -7.133], [-0.001, 5.372, -5.265], [1.556, 8.075, -5.271], [-0.004, 0.001, -5.283], [1.548, 2.686, -5.275], [3.108, 5.376, -5.254], [4.652, 8.066, -5.279], [3.11, 10.752, -5.29], [4.659, 2.684, -5.276], [4.661, 6.277, -4.672], [6.207, 8.966, -4.684], [4.657, 0.893, -4.68], [6.21, 3.582, -4.672], [1.552, 6.279, -4.675], [3.107, 8.967, -4.675], [1.555, 0.891, -4.686], [3.105, 3.58, -4.674], [4.659, 6.276, -2.781], [6.212, 8.966, -2.781], [4.659, 0.897, -2.781], [6.212, 3.586, -2.781], [1.553, 6.276, -2.781], [3.106, 8.966, -2.781], [1.553, 0.897, -2.781], [3.106, 3.586, -2.781], [0.0, 5.38, -2.193], [1.553, 8.069, -2.193], [0.0, 0.0, -2.193], [1.553, 2.69, -2.193], [3.106, 5.38, -2.193], [4.659, 8.069, -2.193], [3.106, 10.759, -2.193], [4.659, 2.69, -2.193], [0.0, 5.38, -0.294], [1.553, 8.069, -0.294], [0.0, 0.0, -0.294], [1.553, 2.69, -0.294], [3.106, 5.38, -0.294], [4.659, 8.069, -0.294], [3.106, 10.759, -0.294], [4.659, 2.69, -0.294], [4.659, 6.276, 0.294], [6.212, 8.966, 0.294], [4.659, 0.897, 0.294], [6.212, 3.586, 0.294], [1.553, 6.276, 0.294], [3.106, 8.966, 0.294], [1.553, 0.897, 0.294], [3.106, 3.586, 0.294], [4.659, 6.276, 2.193], [6.212, 8.966, 2.193], [4.659, 0.897, 2.193], [6.212, 3.586, 2.193], [1.553, 6.276, 2.193], [3.106, 8.966, 2.193], [1.553, 0.897, 2.193], [3.106, 3.586, 2.193], [0.0, 5.38, 2.781], [1.553, 8.069, 2.781], [0.0, 0.0, 2.781], [1.553, 2.69, 2.781], [3.106, 5.38, 2.781], [4.659, 8.069, 2.781], [3.106, 10.759, 2.781], [4.659, 2.69, 2.781], [-0.004, 5.376, 4.673], [1.548, 8.074, 4.68], [0.009, 0.0, 4.685], [1.562, 2.689, 4.682], [3.108, 5.377, 4.675], [4.661, 8.075, 4.678], [3.115, 10.762, 4.674], [4.661, 2.684, 4.679], [4.658, 6.28, 5.267], [6.209, 8.972, 5.287], [4.666, 0.893, 5.288], [6.214, 3.581, 5.269], [1.55, 6.273, 5.251], [3.105, 8.974, 5.264], [1.568, 0.897, 5.283], [3.115, 3.585, 5.283], [1.548, 6.268, 7.133], [6.211, 3.566, 7.16], [3.104, 8.974, 7.153], [4.643, 6.288, 7.162], [1.587, 0.9, 7.184], [3.122, 3.585, 7.188], [6.204, 8.98, 7.199], [4.685, 0.888, 7.192], [1.559, 8.056, 7.715], [6.202, 5.368, 7.734], [1.559, 2.696, 7.764], [4.633, 8.077, 7.758], [3.092, 5.389, 7.747], [4.673, 2.669, 7.793], [0.043, 0.026, 7.791], [3.134, 10.749, 7.821], [1.517, 8.059, 9.586], [6.188, 5.353, 9.603], [1.593, 2.723, 9.655], [4.619, 8.11, 9.67], [3.076, 5.378, 9.649], [4.658, 2.648, 9.713], [0.104, 0.02, 9.71], [3.161, 10.74, 9.745], [-0.007, 8.967, 10.059], [3.138, 3.619, 10.158], [4.638, 6.291, 10.156], [1.504, 6.27, 10.215], [6.224, 3.569, 10.259], [3.016, 8.93, 10.332], [1.679, 0.976, 10.334], [4.746, 0.841, 10.357], [1.152, 6.52, 12.123], [4.767, 6.241, 12.075], [2.266, 1.631, 12.211], [5.887, 3.548, 12.189], [2.368, 8.843, 12.267], [6.008, 8.755, 12.214], [5.12, 0.264, 12.307], [3.539, 3.888, 12.328], [0.338, 1.739, 13.66], [3.044, 10.649, 13.682], [3.15, 6.906, 13.744], [1.189, 4.695, 13.69], [4.827, 8.646, 14.417], [4.09, 4.601, 14.686], [4.372, 1.492, 14.964], [1.339, 6.677, 15.472], [1.32, 10.289, 15.431], [1.397, 3.081, 15.583], [6.059, 4.874, 16.361], [6.174, 8.452, 16.49], [6.198, 1.279, 16.628], [3.703, 6.639, 16.535], [3.823, 10.179, 16.515], [3.679, 3.122, 16.682], [2.233, 4.956, 17.666], [2.362, 8.47, 17.623], [2.391, 1.183, 17.692], [5.446, 6.695, 18.342], [5.456, 10.255, 18.393], [5.51, 3.143, 18.417], [0.632, 4.96, 19.525], [0.653, 8.489, 19.458], [0.675, 1.3, 19.523], [3.035, 6.748, 19.502], [3.065, 10.259, 19.55], [3.093, 3.124, 19.481], [4.448, 4.94, 20.586], [4.466, 8.472, 20.614], [4.474, 1.308, 20.563], [1.386, 6.667, 21.369], [1.378, 10.279, 21.366], [1.382, 3.097, 21.312], [6.166, 4.843, 22.405], [6.192, 8.467, 22.357], [6.167, 1.315, 22.389], [3.772, 6.652, 22.474], [3.78, 10.309, 22.474], [3.759, 3.097, 22.364], [2.407, 4.834, 23.584], [2.416, 8.497, 23.537], [2.39, 1.346, 23.607], [5.49, 6.684, 24.277], [5.471, 10.337, 24.304], [5.372, 3.072, 24.282]]}}], "notes_on_the_results": {"notes": ["the search could add or remove atoms at the chemical potentials given, as if from a reservoir, and the interface energy includes what that gained; had the two crystals been their only source, with pure elements left over, the same cells would give 1.86 J/m², or less if those elements reacted in turn"]}, "run_times": ["structure search with the learned potential PET-MAD, 2 runs (100 to 217 atoms): 734 to 1,314 s each on 16 vCPUs (AMD EPYC).", "r²SCAN relaxation in our DFT code, 2 runs (100 to 217 atoms): 164 to 426 s each on 16 vCPUs (AMD EPYC).", "r²SCAN single point in our DFT code (100 atoms): 225 s on 16 vCPUs (AMD EPYC).", "r²SCAN single point in our DFT code (217 atoms): 426 s on 16 vCPUs (AMD EPYC)."]}